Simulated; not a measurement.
{"formula": "Sr2NdTaO6", "space_group": "P2_1/c", "property": "elastic stiffness", "method": {"name": "r²SCAN, from the stresses under strains of about 1% with the atoms relaxed, at 0 K", "program": "our DFT code", "known_error": "In our tests of r²SCAN on semiconductors and insulators without moments, the bulk modulus was typically 6% from the measured one (167 crystals), and the shear modulus 4%, mostly too high (57)."}, "notes": ["The constants are the independent ones, in Voigt's notation, with x along a and y in the plane of a and b.", "The first three moduli are a polycrystal's, as Hill's means of Reuss's and Voigt's bounds, and they give the sound speeds and the Debye temperature. The hydrostatic bulk modulus is a single crystal's, in the limit of zero pressure. The minimum conductivity is Cahill's estimate of what vibrations alone would carry in the same solid fully disordered, at high temperature, and isn't the crystal's.", "An elastically stable crystal can still have unstable vibrations.", "With 4f held in the core, any softening from those electrons' order or their response to a strain is left out. In our tests on 19 such crystals of trivalent lanthanides, eight of them elements, the bulk modulus was typically 4% from the measured one.", "The values leave out spin–orbit coupling.", "The remaining notes are on the crystal's structure and ground state.", "Nd is calculated as trivalent, with its 4f electrons held in the core, so their moment and levels are left out. Its PAW file is pslibrary's, regenerated with an added f projector that was set by agreement with VASP.", "The gap in r²SCAN is usually too narrow, but the 4f levels that are left out, above all Pr's and Tb's, can really lie inside a wide gap, and make the real one narrower still.", "The ground state's values with spin–orbit coupling are our DFT code's without it, plus the changes that VASP finds in r²SCAN, since our DFT code can't add it with our PAW files that hold 4f electrons in the core."], "structure": {"cell": {"a": 5.871, "b": 6.015, "c": 10.203, "beta": 124.82}, "sites": [["Sr", "4e", 0.2604, 0.0443, 0.7487], ["Nd", "2a", 0, 0, 0], ["Ta", "2d", 0.5, 0, 0.5], ["O", "4e", 0.1772, 0.0352, 0.2722], ["O", "4e", 0.2735, 0.6863, 0.0469], ["O", "4e", 0.3732, 0.2729, 0.555]], "relaxed_in": "r²SCAN", "starting_structure": "a measured one from the Crystallography Open Database"}, "values": {"bulk_modulus_GPa": 141, "shear_modulus_GPa": 68.9, "young_modulus_GPa": 178, "poisson_ratio": 0.29, "elastically_stable": true, "elastic_constants_GPa": {"C11": 219, "C12": 118, "C13": 84.4, "C22": 235, "C23": 78.5, "C33": 249, "C44": 70.4, "C55": 60.0, "C66": 82.1, "C15": -2.1, "C25": 12.2, "C35": -13.6, "C46": 9.6}, "density_g_per_cm3": 6.7, "hydrostatic_bulk_modulus_GPa": 140, "bulk_modulus_bounds_GPa": [140, 141], "shear_modulus_bounds_GPa": [67.0, 70.7], "universal_anisotropy_index": 0.28, "bulk_over_shear_modulus": 2.04, "young_moduli_along_x_y_z_GPa": [151, 163, 207], "linear_compressibilities_along_x_y_z_per_TPa": [2.42, 2.19, 2.51], "longitudinal_sound_speed_km_per_s": 5.89, "transverse_sound_speed_km_per_s": 3.21, "mean_sound_speed_km_per_s": 3.58, "debye_temperature_K": 434, "minimum_lattice_thermal_conductivity_W_per_m_K": 1.1}, "ground_state": {"method": "r²SCAN", "program": "our DFT code", "energy_above_hull_meV_per_atom": 0, "magnetic_order_without_4f_moments": "none"}, "run_times": {"this_property": ["Our DFT code, r²SCAN relaxation in a fixed cell for the elastic constants, 6 runs (20 atoms, 72 k-points, 4 steps): 36 to 46 s each on 4 vCPUs, summing to 3.9 min.", "Our DFT code, r²SCAN relaxation in a fixed cell for the elastic constants (20 atoms, 72 k-points, 4 steps): 16 s on 16 vCPUs (AMD EPYC).", "Our DFT code, r²SCAN relaxation in a fixed cell for the elastic constants, 2 runs (20 atoms, 72 k-points): 4 s (3 steps) and 4 s (5 steps) on one H100 GPU.", "Together these used 20 vCPU-minutes and 8 s of an H100."]}}